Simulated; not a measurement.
{"formula": "Sr3ScV2O9", "space_group": "P-3m1", "property": "electric field gradients and quadrupole couplings", "method": {"name": "r²SCAN+U (U = 1 eV on V)", "program": "dft", "known_error": "In our tests on 74 crystals, none a known magnet or with a U, 83 quadrupole couplings lay typically 10% from the measured ones, but small ones can be far off, and in four salts with nearly degenerate d orbitals Fe's Mössbauer splittings were mostly 1.6 to 3 times too large."}, "notes": ["The gradients are for atoms at rest. Vzz is the tensor's principal value of largest size. A coupling is the size of eQVzz/h, for the isotope's tabulated quadrupole moment Q (Stone, IAEA, INDC(NDS)-0833, 2021). A site's number counts its element's sites in the structure's order.", "The gradients are those of the magnetic state, whose order, uneven filling of the orbitals or slight distortion can give a site a gradient or an asymmetry that the structure's symmetry forbids. Where it makes a site's atoms differ, the largest is given. An NQR line leaves out the hyperfine field of that order, which would split it.", "The remaining notes are on the crystal's structure and ground state.", "r²SCAN+U can choose the wrong magnetic order, or give one to a crystal that really has none.", "A U can give moments to a compound with one d electron that really has none, as it does the metal SrVO₃, and VO₂, whose ions really pair."], "caution": "Some of these results are doubtful; see the notes after them.", "structure": {"cell": {"a": 5.522, "c": 6.773}, "sites": [["Sr", "1a", 0, 0, 0], ["Sr", "2d", "1/3", "2/3", 0.3268], ["Sc", "1b", 0, 0, 0.5], ["V", "2d", "1/3", "2/3", 0.8337], ["O", "3e", 0.5, 0, 0], ["O", "6i", 0.174, 0.826, 0.6788]], "relaxed_in": "r²SCAN+U (U = 1 eV on V)", "starting_structure": "a calculated one from the Alexandria database"}, "values": {"sites": {"Sr1": {"Vzz_1e21_V_per_m2": -0.13, "asymmetry": 0.13, "isotope": "87Sr", "quadrupole_coupling_size_MHz": 0.978, "highest_NQR_line_MHz": 0.163}, "Sr2": {"Vzz_1e21_V_per_m2": 0.11, "asymmetry": 0.67, "isotope": "87Sr", "quadrupole_coupling_size_MHz": 0.78, "highest_NQR_line_MHz": 0.125}, "Sc": {"Vzz_1e21_V_per_m2": -0.58, "asymmetry": 0.15, "isotope": "45Sc", "quadrupole_coupling_size_MHz": 3.09, "highest_NQR_line_MHz": 0.661}, "V": {"Vzz_1e21_V_per_m2": -1.69, "asymmetry": 0.22, "Vzz_axis": "along c", "isotope": "51V", "quadrupole_coupling_size_MHz": 2.13, "highest_NQR_line_MHz": 0.454}, "O1": {"Vzz_1e21_V_per_m2": 3.46, "asymmetry": 0.08, "isotope": "17O", "quadrupole_coupling_size_MHz": 2.14, "highest_NQR_line_MHz": 0.642}, "O2": {"Vzz_1e21_V_per_m2": 1.96, "asymmetry": 0.24, "isotope": "17O", "quadrupole_coupling_size_MHz": 1.21, "highest_NQR_line_MHz": 0.359}}}, "ground_state": {"method": "r²SCAN+U", "program": "dft", "energy_above_hull_meV_per_atom": 50, "magnetic_order": "ferromagnetic", "kind_of_order_is_decided_in_this_method": false}, "notes_on_the_results": {"notes": ["At V, a coarser mesh of k-points changes the gradient by 8%.", "By Löwdin's projections, V's d orbitals hold 3.16 electrons, and dxy + dx²−y² − (dxz + dyz)/2 − dz² is −0.12, with z along the axis of Vzz. These counts move charge from anions to cations, so they compare only between sites with like neighbours, and to about 0.03 electron. A positive imbalance makes Vzz more positive, but uneven p orbitals, which aren't counted, often outweigh it.", "At Sr1, Sr2, Sc, O1 and O2, a coarser mesh of k-points may change the gradient by up to a quarter, or by 0.04 × 10²¹ V/m² where it is small.", "The remaining notes are on the crystal's structure and ground state.", "The magnetic order is undecided, since the lowest states are too close to rank with confidence.", "The electrons with a U may settle in several states, and this is the lowest that a search found in this cell.", "The ground state's Fermi level lies about 0.7 eV above a gap of about 0.9 eV, with 1 electron between them for every 15 atoms.", "The crystal comes out as a metal with its U, which suits insulators: a U favours moments, and an order of charges or orbitals that would open a gap can be missed."]}, "run_times": {"this_property": ["r²SCAN+U single point with electric field gradients, 2 runs (15 atoms, spin-polarised): 56 s (486 k-points) and 1.8 min (1,152 k-points) on 16 vCPUs (AMD EPYC).", "r²SCAN+U single point (15 atoms, 720 k-points, spin-polarised): 77 s on 16 vCPUs (AMD EPYC).", "Together these used 65 vCPU-minutes."]}}